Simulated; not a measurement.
{"formula": "Cs3KNp2Se6", "space_group": "C2/m", "property": "orbital make-up of the electronic states", "method": {"name": "r²SCAN+rVV10, with Löwdin's projections of the states", "program": "our DFT code", "known_error": "In our tests on 61 crystals, our DFT code and VASP agreed within 0.05 eV on a centre and 1 point on a share nine times in ten, but another choice of orbitals often changes a share by 10 to 60% of itself, and typically moves a centre by 0.1 eV, or by 0.3 for an early metal's d and 0.7 for a metal's p."}, "notes": ["Our DFT code projects the states on free atoms' orbitals, made orthogonal by Löwdin's method, and our own script averages over energy, so counts and shares are approximate.", "A shell's centre is the mean energy of the middle 80% of its filled states, over all its element's atoms, and its marks are the means around their 10% and 90% points. Its count includes its share of the bonds, so a formally empty shell has one too.", "Energies are from the valence-band top, and states are counted down to −12 eV, or −17 for Cs 5p, K 3p, Np 6d and Se 4p. A shell may have gaps between its marks, so its centre is a mean and needn't be a level. Weight in a distant band can pull a mark far out, and the centre too.", "In reality the 5f states of Np are much changed by spin–orbit coupling and by correlation, which are left out, so their figures are only a rough guide.", "The shares of the highest filled and the lowest empty state are means over any states that are degenerate with them. Those within 0.3 eV can differ, since a flatter band nearby can outweigh that state.", "The rest of the states lies in shells that aren't named, such as most elements' outer s, or in no orbital, as between the atoms. Most metals' empty p shells aren't projected on, so their neighbours' counts and shares take in part of that weight.", "The empty d shell of Cs isn't projected on, so the other atoms' shares take in part of that weight.", "The d shell of Np is wide enough to take in part of the neighbours' states, so its weight in the filled states can be too high.", "These states are calculated without spin–orbit coupling, which would split Cs 5p and Se 4p.", "The remaining notes are on the crystal's structure and ground state.", "A partly filled 5f shell has several states in r²SCAN, and a calculation can end in one that is up to 0.1 eV per atom above the lowest, with another gap and another ranking of the magnetic orders.", "The ground state's moments on neptunium are the spins alone, without the orbital moments that spin–orbit coupling brings. The real moments on neptunium, and their order, may be quite different, or they may vanish.", "r²SCAN puts the filled 5f levels of neptunium too high and the empty ones too low, so the real gap may be much wider than r²SCAN's.", "With spin–orbit coupling a gap in r²SCAN+rVV10 is usually too narrow, so it needn't be nearer the real one than the gap without.", "r²SCAN+rVV10 can choose the wrong magnetic order, or give one to a crystal that really has none."], "caution": "The crystal's structure or ground state is in some doubt; see the notes after the results.", "structure": {"cell": {"a": 20.718, "b": 4.337, "c": 9.767, "beta": 109.16}, "sites": [["Cs", "2a", 0, 0, 0], ["Cs", "4i", 0.3483, 0, 0.6705], ["K", "2c", 0, 0, 0.5], ["Np", "4i", 0.33, 0, 0.1676], ["Se", "4i", 0.1728, 0, 0.6421], ["Se", "4i", 0.1821, 0, 0.0433], ["Se", "4i", 0.4664, 0, 0.2433]], "relaxed_in": "r²SCAN+rVV10", "starting_structure": "a calculated one from the Alexandria database"}, "values": {"filled_shells": {"Cs 5p": {"electrons_per_atom": 6.0, "centre_eV": -8.44, "lower_mark_eV": -8.9, "upper_mark_eV": -7.9}, "K 3p": {"electrons_per_atom": 6.0, "centre_eV": -12.83, "lower_mark_eV": -12.9, "upper_mark_eV": -12.5}, "Np 6d": {"electrons_per_atom": 2.3, "centre_eV": null, "lower_mark_eV": null, "upper_mark_eV": -1.1}, "Np 5f": {"electrons_per_atom": 3.9, "centre_eV": -0.87, "lower_mark_eV": -1.6, "upper_mark_eV": -0.3}, "Se 4p": {"electrons_per_atom": 4.8, "centre_eV": -1.53, "lower_mark_eV": -2.8, "upper_mark_eV": -0.5}}, "shares_within_0.3_eV_of_the_valence_band_top_percent": {"Se 4p": 60, "Np 5f": 33, "Np 6d": 3, "the rest": 3}, "shares_within_0.3_eV_of_the_conduction_band_bottom_percent": {"Np 5f": 84, "Se 4p": 10, "Np 6d": 4, "the rest": 3}, "shares_of_the_highest_filled_state_percent": {"Se 4p": 69, "Np 5f": 24, "Np 6d": 4, "the rest": 2}, "shares_of_the_lowest_empty_state_percent": {"Np 5f": 87, "Se 4p": 6, "Np 6d": 4, "the rest": 3}}, "ground_state": {"method": "r²SCAN+rVV10", "program": "our DFT code", "energy_above_hull_meV_per_atom": 3, "magnetic_order": "antiferromagnetic"}, "notes_on_the_results": {"notes": ["Part of Np 6d lies far down, among the s bands, which pull its lower mark down to −11.8 eV, and can pull its centre too, which comes out at −3.29 eV, so neither is given as a value.", "The highest energy at which Cs 5p holds most of the states is −7.78 eV, and the next band begins 4.40 eV above that. The highest energy at which K 3p holds most of the states is −12.68 eV, and the next band begins 0.15 eV above that.", "The remaining notes are on the crystal's structure and ground state.", "The ground state's band edges weren't searched for again with spin–orbit coupling, so its gap with that may be too wide."]}, "run_times": {"this_property": ["Our DFT code, r²SCAN+rVV10 single point with density of states (24 atoms, 48 k-points, 252-point k-mesh for the density of states, spin-polarised): 25 min on 32 vCPUs (Intel Xeon)."]}}